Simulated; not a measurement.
{"formula": "Y3ScRh8", "space_group": "R3m", "property": "plasma frequency and Fermi velocity", "method": {"name": "r²SCAN", "program": "The DFT code and BoltzTraP2 26.3.1", "known_error": "In our tests on 28 metals, its plasma frequencies missed the measured ones by 13% in the median and were mostly too high, most of all in the magnets Fe and FeSn, at 1.7 and 2.6 times the measured."}, "notes": ["BoltzTraP2 interpolated the bands from 728 irreducible k-points. The sums over the Fermi surface are at 300 K, without spin–orbit coupling. The plasma frequency is Drude's, unscreened. All electrons are taken to have one mean free path λ, which isn't calculated. Correlations that make electrons heavier are left out."], "structure": {"cell": {"a": 5.267, "c": 25.818}, "sites": [["Y", "3a", 0, 0, 0], ["Y", "3a", 0, 0, 0.126], ["Y", "3a", 0, 0, 0.5036], ["Sc", "3a", 0, 0, 0.6277], ["Rh", "3a", 0, 0, 0.3139], ["Rh", "3a", 0, 0, 0.814], ["Rh", "9b", 0.1672, 0.8328, 0.3963], ["Rh", "9b", 0.1666, 0.8334, 0.8984]], "relaxed_in": "r²SCAN", "starting_structure": "a calculated one from the Alexandria database"}, "values": {"plasma_frequency_eV": 3.6, "rms_fermi_velocity_1e5_m_per_s": 4.19, "resistivity_times_mean_free_path_1e-16_ohm_m2": 16.6, "lowest_plasma_frequency_eV": 3.5, "highest_plasma_frequency_eV": 3.64, "resistivity_times_mean_free_path_along_best_axis_1e-16_ohm_m2": 16.1, "resistivity_times_mean_free_path_along_worst_axis_1e-16_ohm_m2": 17.6}, "ground_state": {"method": "r²SCAN", "program": "dft", "energy_above_hull_meV_per_atom": 19, "magnetic_order": "none"}, "notes_on_the_results": {"notes": ["The plasma frequency is 3.64 eV in the ab plane and 3.50 along c, with a root mean square of 3.60. On their own k-mesh, these sums have 0.49 states per eV and atom at the Fermi level.", "The resistivity times λ is 16.1 × 10⁻¹⁶ Ω m² in the ab plane and 17.6 along c, with a harmonic mean of 16.6."]}, "run_times": {"this_property": ["r²SCAN single point with band energies (12 atoms, 256 k-points, bands at 48 k-points): 62 s on 4 vCPUs (Intel Xeon).", "r²SCAN single point with band energies, 6 runs (12 atoms, 256 k-points): from 9 s (bands at 132 k-points) to 1.8 min (bands at 320 k-points) on 16 vCPUs, summing to 4.0 min.", "BoltzTraP2, band interpolation and Boltzmann transport, 4 runs (12 atoms, 9 bands): from 5 s (48 irreducible k-points) to 8 s (728 irreducible k-points) on 4 vCPUs (AMD EPYC), summing to 23 s.", "Together these used 70 vCPU-minutes."]}}